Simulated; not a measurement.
{"formula": "Cs2SrCaCl6", "space_group": "Fm-3m", "property": "effective masses", "method": {"name": "r²SCAN+rVV10 without spin–orbit coupling or phonons, as the bare bands' conductivity masses, averaged over each edge's carriers at 300 K", "program": "The DFT code and BoltzTraP2 26.3.1", "known_error": "In our tests against HSE06 with spin–orbit coupling, r²SCAN's mean masses were 8% off for the electrons of 12 semiconductors and 13% off for the holes of nine, which were mostly too light."}, "notes": ["The distance to the next band is the least at one k-point, among the states within 0.1 eV of the edge.", "Spin–orbit coupling splits a degenerate valence top, and in our tests on nine cubic crystals made the holes' density-of-states mass 1.8 times lighter.", "The remaining notes are on the crystal's structure and ground state.", "The gap of a halide in r²SCAN+rVV10 is typically 25 to 35% too narrow, by our tests."], "values": {"electron_mass_mₑ": 0.41, "electron_density_of_states_mass_mₑ": 0.41, "effective_density_of_conduction_states_at_300_K_per_cm3": 6.5e+18, "conduction_bottom_at": "Γ", "distance_to_the_next_conduction_band_eV": 0.3, "hole_mass_mₑ": 2.6, "hole_density_of_states_mass_mₑ": 9.5, "effective_density_of_valence_states_at_300_K_per_cm3": 7.4e+20, "valence_top_at": "Γ", "distance_to_the_next_valence_band_eV": 0.0}, "structure": {"cell": {"a": 10.984}, "sites": [["Cs", "8c", 0.25, 0.25, 0.25], ["Sr", "4a", 0, 0, 0], ["Ca", "4b", 0.5, 0.5, 0.5], ["Cl", "24e", 0.256, 0, 0]], "relaxed_in": "r²SCAN+rVV10", "starting_structure": "a calculated one from the Alexandria database"}, "ground_state": {"method": "r²SCAN+rVV10", "program": "dft", "energy_above_hull_meV_per_atom": 17, "magnetic_order": "none"}, "notes_on_the_results": {"notes": ["Three bands meet at the valence top, to within 5 meV."]}, "run_times": {"this_property": ["r²SCAN+rVV10 single point with band energies, 3 runs (10 atoms, 3×3×3 k-mesh): from 7 s (bands at 1 k-point) to 14 s (bands at 19 k-points) on 4 vCPUs (Intel Xeon), summing to 34 s.", "r²SCAN+rVV10 single point with band energies, 4 runs (10 atoms, 3×3×3 k-mesh): from 7 s (bands at 102 k-points) to 24 s (bands at 320 k-points) on 16 vCPUs (Intel Xeon), summing to 56 s.", "BoltzTraP2, band interpolation and Boltzmann transport (10 atoms, 13 bands, 193 irreducible k-points): 10 s on 4 vCPUs (AMD EPYC).", "Together these used 18 vCPU-minutes."]}}